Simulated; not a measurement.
{"formula": "MgAg8", "space_group": "I4/mmm", "property": "relaxed structure and formation energy", "method": {"name": "r²SCAN", "program": "dft", "known_error": "On alloys and other crystals with few anions or none in our tests, it missed measured formation enthalpies by 0.05 eV per atom and volumes by 1.5% on average. Its competing phases and elements may have used any of our builds. Put on one zero, their energies agreed within 0.13 meV per atom in nine of ten, but about one magnetic run in fifty ended in another state."}, "notes": ["A learned potential took the relaxation's first steps, and DFT finished it. No distortion of lower symmetry was looked for, except any that an order of spins or orbitals brings, so the crystal may be unstable against one.", "The hull is built from a list of measured and predicted phases of these elements, in the same method. Most of those were relaxed by a learned potential and then loosely by DFT, which in a few left the potential's cell as it was.", "In our tests the cohesive energies of 22 transition metals missed by 0.4 eV per atom on average, and a compound carries its elements' errors in proportion.", "The states at the Fermi level are averaged over about 0.1 eV.", "A label such as Ag1 counts that element's sites, in the structure's order.", "The formation energy is relative to hcp Mg and fcc Ag.", "Our list of phases has no other structure of this formula, so none was compared."], "structure": {"cell": {"a": 8.699, "c": 4.128}, "sites": [["Mg", "2a", 0, 0, 0], ["Ag", "8h", 0.3335, 0.3335, 0], ["Ag", "8i", 0.333, 0, 0]], "relaxed_in": "r²SCAN", "before_relaxation": {"source": "a calculated one from the Alexandria database", "space_group": "I4/mmm", "cell": {"a": 8.946, "c": 4.039}, "sites": [["Mg", "2a", 0, 0, 0], ["Ag", "8h", 0.3341, 0.3341, 0], ["Ag", "8i", 0.3325, 0, 0]]}}, "values": {"formation_energy_eV_per_atom": -0.054, "energy_above_hull_meV_per_atom": 4, "cohesive_energy_eV_per_atom": 2.79, "band_gap_eV": 0.0, "states_at_fermi_level_per_eV_per_atom": 0.29, "unenhanced_sommerfeld_coefficient_mJ_per_K2_per_mol_of_atoms": 0.69, "density_g_per_cm3": 9.43, "volume_Å3_per_atom": 17.35, "magnetic_order": "none", "dimensions_of_bonding": 3, "is_polar": false, "nearest_neighbours_Å": {"Ag–Ag": 2.9, "Mg–Ag": 2.9}, "neighbours": {"Mg": "12 Ag (4 at 2.90 and 8 at 2.91 Å) [cuboctahedron]", "Ag1": "10 Ag (4 at 2.90 and 6 at 2.91 Å) and 2 Mg at 2.91 Å [cuboctahedron]", "Ag2": "1 Mg at 2.90 Å and 11 Ag (2 at 2.90 and 9 at 2.91 Å) [cuboctahedron]"}, "lowest_mixture_of_other_formulas": [{"formula": "Mg3Ag13", "space_group": "P4mm", "share_of_atoms": 0.593, "formation_energy_eV_per_atom": -0.098, "structure_is_by_analogy": true}, {"formula": "Ag", "share_of_atoms": 0.407}], "energy_above_that_mixture_meV_per_atom": 4}, "notes_on_the_results": {"notes": ["The relaxed crystal is itself among the listed phases, one from Alexandria.", "No lower state came from starting with parallel spins."]}, "run_times": {"relaxation_and_ground_state": ["The learned potential PET-MAD, first guess at the structure, which DFT may not use (9 atoms): 13 s on 4 vCPUs (AMD EPYC).", "r²SCAN single point, 5 runs (9 atoms): from 8 s (192 k-points, light settings) to 17 s (648 k-points) on 4 vCPUs (AMD EPYC), summing to 60 s.", "r²SCAN relaxation (9 atoms, 320 k-points, 6 steps): 13 s on 16 vCPUs (AMD EPYC).", "r²SCAN single point with band energies (9 atoms, 320 k-points, bands at 145 k-points): 8 s on 16 vCPUs (AMD EPYC).", "Together these used 10 vCPU-minutes."]}}